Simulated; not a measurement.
{"formula": "NiGa2Se4", "space_group": "P-3m1", "property": "electric field gradients and quadrupole couplings", "method": {"name": "r²SCAN+rVV10", "program": "our DFT code", "known_error": "In our tests on 74 crystals, none a known magnet or with a U, 83 quadrupole couplings lay typically 10% from the measured ones, but small ones can be far off, and in four salts with nearly degenerate d orbitals Fe's Mössbauer splittings were mostly 1.6 to 3 times too large."}, "notes": ["The gradients are for atoms at rest. Vzz is the tensor's principal value of largest size. A coupling is the size of eQVzz/h, for the isotope's tabulated quadrupole moment Q (Stone, IAEA, INDC(NDS)-0833, 2021). A site's number counts its element's sites in the structure's order.", "The gradient at Ni is less sure than the known error says. In our repeats of gradients over 0.3 × 10²¹ V/m² that passed our other checks, our DFT code's and VASP's sizes differed by over a quarter at 17 of 48 sites of Ni and 12 of 44 of Ir, against 4% of all others.", "The gradients are those of the magnetic state, whose order, uneven filling of the orbitals or slight distortion can give a site a gradient or an asymmetry that the structure's symmetry forbids. Where it makes a site's atoms differ, the largest is given. An NQR line leaves out the hyperfine field of that order, which would split it.", "The remaining notes are on the crystal's structure and ground state.", "Without a U, the gap in r²SCAN+rVV10 of a compound with moments on an open d shell can be several times too narrow.", "r²SCAN+rVV10 can choose the wrong magnetic order, or give one to a crystal that really has none."], "caution": "The crystal's structure or ground state is in some doubt; see the notes after the results.", "values": {"sites": {"Ni": {"Vzz_1e21_V_per_m2": 1.47, "asymmetry": 0.16, "isotope": "61Ni", "quadrupole_coupling_size_MHz": 5.77, "highest_NQR_line_MHz": 2.9}, "Ga": {"Vzz_1e21_V_per_m2": -5.95, "asymmetry": 0.03, "Vzz_axis": "along c (towards a neighbouring Se)", "isotope": "69Ga", "quadrupole_coupling_size_MHz": 24.6, "highest_NQR_line_MHz": 12.3}, "Se1": {"Vzz_1e21_V_per_m2": 23.2, "asymmetry": 0.13}, "Se2": {"Vzz_1e21_V_per_m2": -12.9, "asymmetry": 0.02}}}, "structure": {"cell": {"a": 3.787, "c": 12.687}, "sites": [["Ni", "1a", 0, 0, 0], ["Ga", "2d", "1/3", "2/3", 0.2818], ["Se", "2d", "1/3", "2/3", 0.0977], ["Se", "2d", "1/3", "2/3", 0.6296]], "relaxed_in": "r²SCAN+rVV10", "starting_structure": "a calculated one, made by putting other elements into a structure from the Materials Project or the Crystallography Open Database and relaxing it with the learned potential PET-OMat"}, "ground_state": {"method": "r²SCAN+rVV10", "program": "our DFT code", "energy_above_hull_meV_per_atom": 0, "magnetic_order": "antiferromagnetic"}, "notes_on_the_results": {"notes": ["Among the atoms of Ga, Vzz lies along 2 different directions.", "By Löwdin's projections, Ga's p orbital along the axis of Vzz holds 0.62 electrons, and the two across it 0.55 each on average. These counts move charge from anions to cations, so they compare only between sites with like neighbours, and to about 0.03 electron. In our tests an imbalance of under 0.2 electron followed the gradient poorly.", "The remaining notes are on the crystal's structure and ground state.", "A non-collinear magnetic order, of which none was calculated, is likely to be lower.", "In its magnetic order, a distortion shifts atoms by up to 0.05 Å, which is averaged out in the structure that is given."]}, "run_times": {"this_property": ["Our DFT code, r²SCAN+rVV10 single point with electric field gradients (28 atoms, 144 k-points, spin-polarised): 1.8 min on 16 vCPUs (AMD EPYC).", "Our DFT code, r²SCAN+rVV10 single point (28 atoms, 144 k-points, spin-polarised): 3.8 min on 16 vCPUs (AMD EPYC).", "Together these used 89 vCPU-minutes."]}}